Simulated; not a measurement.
{"title": "The residual resistivity of amorphous Cu50Si50", "composition, at.%": {"Cu": 50.0, "Si": 50.0}, "series": ["The residual resistivity of amorphous Cu–Si"], "method": "The Kubo–Greenwood formula, summed by our own script on the levels and velocities of plane-wave PAW DFT in VASP 6.6.1, in r²SCAN, PBEsol and LDA, all on structures that PBEsol relaxed at 400 eV on 2×2×2 k-points. Each method has one self-consistent run on each cell, on 8 other inequivalent k-points, at 400 eV, with a Gaussian smearing of 0.1 eV and the PBE PAW datasets Si and Cu. The runs have no spin, and no moments were tried. A periodic cell conducts perfectly by itself, so each one's conductivity, as a mean over directions, was summed with an added scattering rate η of 0.1 to 0.5 eV (a Lorentzian's half width), and fitted to 1/(ρ + aη) + cη. The result is the cells' mean ρ, and the extrapolation is our own. The atoms are at rest, so it leaves out phonons, as well as grain boundaries, surfaces, spin–orbit coupling and localisation beyond the cell.", "structures found by": "Three glasses of 140 atoms in a cube were quenched on the learned potential PET-MAD-XS, which has no spin, with every mass set to 40 u. Each random packing was held at 2400 K for 4 ps, cooled to 720 K at a fixed volume, in 20 ps, and then further at zero pressure. The learned potential PET-MAD relaxed its atoms, and PBEsol then relaxed those and its volume. That is a far faster quench than any real one, and a deposited film may be less dense, differently ordered, partly crystalline or of several phases.", "our tests": "We haven't tested the size of the glass's cell, or the speed of its quench.", "lab check": "This method missed its lab check on glasses. r²SCAN (or PBEsol, for one with moments) was off by a factor of 1.5 on average, where our limit for passing is 1.35, against the measured resistivities of 14 amorphous alloys of transition metals with Si, Al or N. It was too low for 12 of them, and sevenfold too low for the richest in Si. It also put two of Ti with Si in the wrong order, among three pairs that differ only in composition. All were of two elements, only one had N, and none had Cu, Ru, Rh, Ir, B, C, O or two transition metals.", "results": {"r²SCAN": {"the residual resistivity, in µΩ·cm": 141, "the same from each cell alone, µΩ·cm": [147, 149, 126], "the same from η of 0.2 to 0.6 eV, µΩ·cm": 146, "states at the Fermi level, per eV and atom": 0.26}, "PBEsol": {"the residual resistivity, in µΩ·cm": 127, "the same from each cell alone, µΩ·cm": [131, 132, 118], "the same from η of 0.2 to 0.6 eV, µΩ·cm": 131, "states at the Fermi level, per eV and atom": 0.28}, "LDA": {"the residual resistivity, in µΩ·cm": 126, "the same from each cell alone, µΩ·cm": [130, 131, 117], "the same from η of 0.2 to 0.6 eV, µΩ·cm": 129, "states at the Fermi level, per eV and atom": 0.28}}, "the methods' range, as % of their mean": 11, "each element's rough share of the states at the Fermi level within the atoms' spheres, in r²SCAN, %": {"Cu": 63, "Si": 37}, "the relaxed cells, in PBEsol": {"density, g/cm³": 5.47, "shortest and typical distance from an atom of the first element to the nearest of the second, Å": {"Cu–Cu": [2.36, 2.47], "Cu–Si": [2.25, 2.36], "Si–Si": [2.29, 2.37]}}, "the first cell": {"vectors, Å": [[12.477, 0.0, 0.0], [0.0, 12.477, 0.0], [0.0, 0.0, 12.477]], "atoms, Å": [["Si", 4.3, 3.24, 4.3], ["Si", 0.89, 7.09, 7.48], ["Si", 2.3, 5.27, 8.45], ["Si", 8.7, 9.01, 12.2], ["Si", 1.56, 6.12, 2.91], ["Si", 7.78, 7.64, 5.32], ["Si", 10.88, 3.42, 0.16], ["Si", 6.32, 11.38, 8.17], ["Si", 8.23, 8.66, 3.24], ["Si", 3.48, 8.84, 8.53], ["Si", 7.31, 1.31, 2.96], ["Si", 12.01, 8.87, 0.18], ["Si", 6.23, 3.04, 11.95], ["Si", 12.15, 7.33, 10.76], ["Si", 3.5, 11.06, 3.61], ["Si", 10.33, 4.27, 9.01], ["Si", 6.51, 11.82, 10.55], ["Si", 4.46, 9.03, 2.75], ["Si", 12.35, 4.41, 5.96], ["Si", 9.73, 6.33, 2.74], ["Si", 9.31, 4.94, 11.23], ["Si", 6.96, 5.32, 2.43], ["Si", 5.64, 10.9, 5.34], ["Si", 5.74, 8.59, 5.97], ["Si", 1.88, 11.24, 11.14], ["Si", 5.41, 7.61, 8.13], ["Si", 8.86, 5.85, 6.78], ["Si", 6.31, 8.15, 12.4], ["Si", 5.13, 10.13, 12.04], ["Si", 11.39, 1.26, 3.17], ["Si", 10.36, 10.79, 1.08], ["Si", 11.32, 1.02, 11.23], ["Si", 4.98, 2.21, 2.21], ["Si", 5.02, 1.22, 11.18], ["Si", 11.22, 4.52, 2.3], ["Si", 10.78, 3.37, 4.37], ["Si", 2.84, 1.79, 5.42], ["Si", 1.21, 2.25, 2.9], ["Si", 4.9, 12.35, 0.63], ["Si", 2.78, 1.98, 11.06], ["Si", 6.95, 11.84, 1.64], ["Si", 7.33, 9.14, 8.62], ["Si", 1.54, 8.69, 1.43], ["Si", 11.1, 7.98, 3.92], ["Si", 8.08, 4.13, 8.35], ["Si", 12.25, 11.86, 6.19], ["Si", 2.38, 10.25, 7.05], ["Si", 8.3, 11.4, 12.26], ["Si", 8.99, 0.8, 10.99], ["Si", 7.22, 5.29, 4.86], ["Si", 2.22, 0.26, 9.37], ["Si", 5.04, 5.1, 5.69], ["Si", 4.07, 7.62, 4.65], ["Si", 0.33, 10.25, 8.12], ["Si", 1.49, 12.31, 0.74], ["Si", 11.89, 11.54, 3.84], ["Si", 10.12, 11.38, 9.77], ["Si", 1.38, 5.45, 10.68], ["Si", 7.14, 2.11, 7.46], ["Si", 11.81, 2.2, 9.27], ["Si", 2.02, 8.26, 5.67], ["Si", 9.53, 9.38, 5.46], ["Si", 3.25, 6.08, 1.25], ["Si", 6.47, 10.18, 3.19], ["Si", 4.04, 3.3, 9.08], ["Si", 9.1, 1.08, 6.63], ["Si", 3.12, 9.14, 10.93], ["Si", 5.7, 6.77, 10.46], ["Si", 9.39, 9.07, 9.85], ["Si", 4.76, 4.6, 10.98], ["Cu", 1.71, 2.73, 9.18], ["Cu", 0.42, 6.47, 5.01], ["Cu", 7.47, 12.37, 4.97], ["Cu", 7.5, 6.48, 8.67], ["Cu", 8.55, 2.89, 12.02], ["Cu", 5.03, 0.61, 4.06], ["Cu", 3.4, 6.61, 11.31], ["Cu", 3.29, 0.54, 2.19], ["Cu", 1.9, 3.41, 6.83], ["Cu", 0.35, 9.57, 10.48], ["Cu", 7.97, 7.19, 1.33], ["Cu", 8.13, 10.74, 6.88], ["Cu", 1.19, 10.77, 2.51], ["Cu", 8.74, 3.55, 5.98], ["Cu", 12.06, 1.44, 0.92], ["Cu", 4.95, 3.0, 6.89], ["Cu", 2.0, 2.12, 0.72], ["Cu", 12.44, 11.97, 9.7], ["Cu", 3.71, 8.3, 0.63], ["Cu", 10.6, 10.32, 7.38], ["Cu", 9.24, 1.57, 4.36], ["Cu", 12.07, 6.93, 1.83], ["Cu", 1.67, 0.25, 4.09], ["Cu", 10.08, 8.49, 1.61], ["Cu", 5.5, 0.5, 6.53], ["Cu", 3.29, 10.66, 1.14], ["Cu", 1.76, 4.24, 4.43], ["Cu", 2.78, 4.3, 12.24], ["Cu", 3.98, 11.53, 8.24], ["Cu", 10.3, 6.8, 12.38], ["Cu", 2.76, 5.92, 6.14], ["Cu", 8.98, 4.73, 1.21], ["Cu", 10.81, 0.28, 7.95], ["Cu", 9.56, 2.24, 1.83], ["Cu", 11.15, 6.07, 7.39], ["Cu", 1.43, 10.48, 4.94], ["Cu", 7.07, 4.71, 10.41], ["Cu", 8.31, 3.68, 3.57], ["Cu", 3.95, 5.56, 3.61], ["Cu", 0.38, 2.15, 5.13], ["Cu", 7.08, 3.12, 1.56], ["Cu", 5.39, 1.17, 8.87], ["Cu", 9.25, 12.32, 2.61], ["Cu", 11.63, 5.08, 11.05], ["Cu", 6.61, 2.36, 5.08], ["Cu", 8.27, 0.21, 8.76], ["Cu", 7.44, 2.28, 9.88], ["Cu", 3.41, 11.92, 5.78], ["Cu", 10.12, 10.14, 3.33], ["Cu", 8.02, 6.93, 11.14], ["Cu", 1.79, 7.63, 9.63], ["Cu", 9.91, 11.74, 5.31], ["Cu", 11.04, 2.55, 6.92], ["Cu", 0.7, 4.61, 1.06], ["Cu", 9.2, 8.09, 7.48], ["Cu", 5.44, 6.94, 1.8], ["Cu", 4.6, 5.35, 7.92], ["Cu", 0.89, 8.43, 3.61], ["Cu", 11.59, 8.32, 8.67], ["Cu", 11.52, 8.25, 6.22], ["Cu", 12.05, 11.35, 12.1], ["Cu", 10.06, 6.7, 9.66], ["Cu", 5.0, 4.43, 1.17], ["Cu", 0.68, 1.09, 7.54], ["Cu", 3.24, 1.33, 7.61], ["Cu", 0.53, 3.07, 11.42], ["Cu", 10.46, 5.77, 4.96], ["Cu", 2.88, 3.78, 2.27], ["Cu", 0.08, 4.32, 8.36], ["Cu", 5.24, 9.9, 9.71]]}, "run_times": ["melting and quenching, on the learned potential PET-MAD-XS, 3 runs (140 atoms): 1,161 to 1,424 s each on 4 vCPUs (Intel Xeon).", "relaxations with the learned potential PET-MAD, and not DFT, 3 runs (140 atoms): 29 to 85 s each on 4 vCPUs (Intel Xeon).", "PBEsol relaxation, in VASP, 4 runs (140 atoms): 790 to 2,764 s each on 32 vCPUs (AMD EPYC).", "r²SCAN single point with optical matrix elements, in VASP, 3 runs (140 atoms): 903 to 1,589 s each on 32 vCPUs (AMD EPYC, Intel Xeon).", "PBEsol single point with optical matrix elements, in VASP, 3 runs (140 atoms): 678 to 1,012 s each on 32 vCPUs (AMD EPYC).", "LDA single point with optical matrix elements, in VASP, 3 runs (140 atoms): 733 to 1,233 s each on 32 vCPUs (AMD EPYC)."]}